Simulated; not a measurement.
{"formula": "KAg2NpBr8", "space_group": "P-1", "property": "Mössbauer parameters", "of": {"nucleus": "237Np"}, "method": {"name": "r²SCAN", "program": "dft", "known_error": "In our tests its isomer shifts missed 6 measured ones by 6 mm/s on average, of a range of 92."}, "notes": ["The parameters are for atoms at rest. They are calculated with harder PAW data than usual. Velocities are for the γ ray of 59.54 keV. They are calculated without the U, on the structure and in the magnetic order that r²SCAN+U gave. The coupling is eQVzz, for the ground level's tabulated quadrupole moment Q of +3886 mb (Stone, IAEA, INDC(NDS)-0833, 2021).", "The isomer shift is against NpAl₂, from the density at the nucleus by a straight line that is fitted to the measured shifts of 6 sites. So few sites, of which only one is in a metal, make the known error itself unsure. The one of Np(VI) was missed by 16 mm/s when it was left out of the fit. We haven't compared this nucleus's calculated couplings with measured ones.", "Spin–orbit coupling is left out, which can move the gradients at and beside Np. In our tests it moved some heavy elements' by next to nothing, and Bi's in Bi₂Se₃ by over half.", "The gradients are those of the magnetic state, whose order, uneven filling of the orbitals or slight distortion can give a site a gradient or an asymmetry that the structure's symmetry forbids.", "The remaining notes are on the crystal's structure and ground state.", "The ground state's moments on neptunium are the spins alone, without the orbital moments that spin–orbit coupling brings. The real moments on neptunium, and their order, may be quite different, or they may vanish.", "r²SCAN+U can choose the wrong magnetic order, or give one to a crystal that really has none."], "caution": "The crystal's structure or ground state is in some doubt; see the notes after the results.", "structure": {"cell": {"a": 6.8, "b": 7.057, "c": 11.125, "alpha": 127.25, "beta": 86.18, "gamma": 103.42}, "sites": [["K", "1a", 0, 0, 0], ["Ag", "2i", 0.4403, 0.29, 0.7995], ["Np", "1b", 0, 0, 0.5], ["Br", "2i", 0.1066, 0.6191, 0.2268], ["Br", "2i", 0.1272, 0.8481, 0.6548], ["Br", "2i", 0.3866, 0.294, 0.562], ["Br", "2i", 0.5091, 0.2217, -0.0022]], "relaxed_in": "r²SCAN+U (U = 1 eV on Np)", "starting_structure": "a calculated one from the Alexandria database"}, "values": {"sites": {"Np": {"isomer_shift_mm_per_s": -2, "quadrupole_coupling_mm_per_s": null}}}, "ground_state": {"method": "r²SCAN+U", "program": "dft", "energy_above_hull_meV_per_atom": 33, "magnetic_order": "antiferromagnetic", "kind_of_order_is_decided_in_this_method": false}, "notes_on_the_results": {"notes": ["At Np the calculation gives a quadrupole coupling eQVzz of +6.33 mm/s, from Vzz = +3.24 at 86° to its shortest bond (to Br) and η = 0.29, with Vzz in 10²¹ V/m².", "No quadrupole coupling is given as a value, since the f shell may be partly filled, and this calculation can't be relied on for which of its orbitals are filled.", "No hyperfine field is given, since at Np it usually comes mostly from the 5f electrons' orbital moment, which needs spin–orbit coupling.", "The remaining notes are on the crystal's structure and ground state.", "The crystal's relaxation moved far from the starting structure.", "The magnetic order is undecided, since the lowest states are too close to rank with confidence.", "The electrons with a U may settle in several states, and this is the lowest that a search found in this cell.", "The crystal comes out as a metal with its U, which suits insulators: a U favours moments, and an order of charges or orbitals that would open a gap can be missed."]}, "run_times": {"this_property": ["r²SCAN single point, 3 runs (24 atoms, spin-polarised): from 57 s (12 k-points) to 12 min (120 k-points) on 16 vCPUs (Intel Xeon), summing to 17 min.", "r²SCAN single point with electric field gradients, 2 runs (24 atoms, spin-polarised, 800 eV cutoff): 32 min (120 k-points) and 62 min (252 k-points) on 32 vCPUs (Intel Xeon).", "Together these used 54 vCPU-hours."]}}